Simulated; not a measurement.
{"title": "H* + H* → H₂(g), at facing atoms of two dimer rows (Ge–H and Sn–H) on H-covered Ge(001)-2×1", "sort": "recombinative desorption", "process": "epitaxy on Ge from the vapour, or its doping, pretreatment or contamination", "equation": "H* + H* → H₂(g)", "surface": "H-covered Ge(001)-2×1: rows of dimers, eight to a cell. Each dangling bond bears H. The site is facing atoms of two dimer rows (Ge and Sn), which each bear H. In the equation, * marks a group on the surface.", "series": [{"series": "recombinative desorption, as the site's atoms change (reaction: H* + H* → H₂(g); crystal: Ge; face: (001)-2×1; cover of the other sites: H; site: facing atoms of two dimer rows)", "what_changes": "the site's atoms", "here": "at facing atoms of two dimer rows (Ge–H and Sn–H)"}, {"series": "recombinative desorption, as the site changes (reaction: H* + H* → H₂(g); crystal: Ge; face: (001)-2×1; cover of the other sites: H; site's atoms: Ge and Sn)", "what_changes": "the site", "here": "at facing atoms of two dimer rows (Ge–H and Sn–H)"}, {"series": "recombinative desorption, as the cover of the other sites changes (reaction: H* + H* → H₂(g); crystal: Ge; face: (001)-2×1; at facing atoms of two dimer rows (Ge–H and Sn–H))", "what_changes": "the cover of the other sites", "here": "H"}, {"series": "recombinative desorption, as the reaction changes (crystal: Ge; face: (001)-2×1; cover of the other sites: H; site: facing atoms of two dimer rows; site's atoms: Ge and Sn)", "what_changes": "the reaction", "here": "H* + H* → H₂(g), at facing atoms of two dimer rows (Ge–H and Sn–H)"}], "method": {"slab": "The slab has 7 atomic layers, and was built at the bulk's r²SCAN+rVV10 lattice constants. Its lowest two layers are held, as is the underside's ending of H. The top's reconstruction and cover were chosen, and weren't tested against others. For this record DFT relaxed all but the 64 held atoms of the slab's 160 (SnGe₁₁₁H₄₈), in a periodic cell of 16.00 by 16.00 Å at 90° (2.56 nm²) that is 25 Å high.", "dft": "Plane-wave PAW DFT in our DFT code, with a cutoff of 510 eV (around which the plane waves fade out), the single k-point (0.25, 0.25), Gaussian smearing of 0.02 eV and a dipole correction. Each gas is one molecule in a box, at the same cutoff. Structures were converged on r²SCAN+rVV10's own forces, to 0.03 eV/Å unless a doubt says otherwise, by our optimiser, in which a learned potential only chooses the next point. Each energy is then a single point with a search for lower electronic states, magnetic ones included. The values in HSE06-D3(BJ), rev-vdW-DF2 and RPBE are such single points on r²SCAN+rVV10's structures, and not those methods' own minima or saddles. RPBE has no dispersion term, so can put a state that dispersion binds, as it does a large adsorbed molecule, far too high.", "search": "Paths were searched with the potential PET-MAD (PET-MAD-S 1.6, learned from r²SCAN without spin), with D3(BJ) added. From 1 choice of reacting atoms it relaxed 95 poses with the bonds half made, tried to climb from 1 of them to saddles, and drove the bonds from 10 other starts, and found 11 paths, repeats included. One of the lowest paths was then tried in DFT. Each saddle has a negative curvature in DFT, and was followed down on both sides. A lower path, or another reaction altogether, may exist.", "clusters": "A value “on a cluster” is the slab's in HSE06-D3(BJ), plus the named method's less HSE06-D3(BJ)'s on H20Ge10Sn, which is cut from each structure around the reacting atoms, with H on its 16 cut bonds. A gas is its own cluster. Those runs are our DFT code's, all-electron and scalar-relativistic, with the functionals in x2c-TZVPPall with added diffuse functions, and with no counterpoise correction. Whatever the cluster leaves out, such as most of a molecule's binding by dispersion, stays the hybrid's. As a test of the cut, the change from r²SCAN+rVV10 to HSE06-D3(BJ) in the barrier differs by 0.05 eV between cluster and slab, or 3% of that value.", "zero_point_terms": "They are harmonic, from the vibrations of 12 atoms at and around the reacting bonds, with all the others held. Each is for r²SCAN+rVV10's own states, and needn't suit a method whose value is between others."}, "known_errors": ["This sort of step missed our check against measurements. Against 6 measured barriers to the desorption of H₂ from Si, Ge and diamond, and of HCl and HBr from Ge, with zero-point terms added and the lowest of our mechanisms for each, r²SCAN+rVV10 was off by 0.33 eV on average (15% of their mean size), and too high in 4. On the same structures the error was 0.34 eV (15%) in HSE06-D3(BJ), 0.43 eV (19%) in rev-vdW-DF2, 0.49 eV (21%) in RPBE. Of 8 differences over 0.3 eV between those cases, r²SCAN+rVV10 had the right sign in 8, and was off by 0.63 eV (39%) on average. Most of the references rest on desorption peaks with an assumed prefactor, and are uncertain by about 15%. The largest misses, on diamond, are each for one mechanism. ", "In 94 random steps of this kind, a second search with two to four times the tries found a path more than 0.1 eV lower, or one with no barrier, in 6, where barriers averaged 1.0 eV. Six slower ones hadn't ended, and neither search can find a mechanism that wasn't among its routes.", "On our structures, mostly of non-metals, VASP's single points repeated 133 of r²SCAN+rVV10's barriers to 0.008 eV on average (1% of their mean size), and 159 reaction energies to 0.012 eV (1%). A finer k-mesh moved such values by under 0.01 eV on average (under 1%), and by 0.17 eV at most.", "Energies are electronic ones, extrapolated to no smearing, with no zero-point, thermal or entropy terms and no spin–orbit coupling. They hold for this slab and coverage, and the slab's size wasn't varied for this case."], "reacting_bonds": {"site_and_mechanism": "the two groups join and leave", "bonds_to_form": ["H159–H160"], "bonds_to_break": ["Ge11–H159", "Sn10–H160"]}, "outcome": "One saddle was found on the path.", "values": [{"quantity": "barrier", "definition": "The energy of the saddle less that of the surface before the step.", "eV": {"r²SCAN+rVV10": 1.68, "HSE06-D3(BJ)": 1.8, "rev-vdW-DF2": 1.33, "RPBE": 1.4, "ωB97M-V on a cluster": 2.29}, "agreement": "The slab's 3 methods with dispersion span 0.47 eV, or 28% of r²SCAN+rVV10's value.", "zero_point_term_to_add_eV": {"r²SCAN+rVV10": -0.12}}, {"quantity": "reverse barrier", "definition": "The energy of the saddle less that of the path's end.", "eV": {"r²SCAN+rVV10": 0.37, "HSE06-D3(BJ)": 0.46, "rev-vdW-DF2": 0.27, "RPBE": 0.35, "ωB97M-V on a cluster": null}, "agreement": "The slab's 3 methods with dispersion span 0.19 eV, or 51% of r²SCAN+rVV10's value.", "zero_point_term_to_add_eV": {"r²SCAN+rVV10": -0.06}}, {"quantity": "reaction energy", "definition": "The energy of the products apart less that of the surface before the step. It's negative where the step releases energy. The surface after is the lowest of 3 relaxed forms.", "eV": {"r²SCAN+rVV10": 1.34, "HSE06-D3(BJ)": 1.42, "rev-vdW-DF2": 1.13, "RPBE": 1.0, "ωB97M-V on a cluster": null}, "agreement": "The slab's 3 methods with dispersion agree on the sign, and span 0.29 eV, or 22% of r²SCAN+rVV10's value. RPBE, without dispersion, has the same sign as r²SCAN+rVV10.", "zero_point_term_to_add_eV": {"r²SCAN+rVV10": -0.11}}, {"quantity": "reaction energy before anything leaves", "definition": "The energy of the path's end less that of the surface before the step.", "eV": {"r²SCAN+rVV10": 1.31, "HSE06-D3(BJ)": 1.34, "rev-vdW-DF2": 1.06, "RPBE": 1.05, "ωB97M-V on a cluster": null}, "agreement": "The slab's 3 methods with dispersion agree on the sign, and span 0.28 eV, or 21% of r²SCAN+rVV10's value. RPBE, without dispersion, has the same sign as r²SCAN+rVV10.", "zero_point_term_to_add_eV": {"r²SCAN+rVV10": -0.06}}, {"quantity": "desorption energy of what leaves", "definition": "The energy of the products apart less that of the path's end. It includes the surface's relaxation afterwards, and no barrier to it was searched for.", "eV": {"r²SCAN+rVV10": 0.03, "HSE06-D3(BJ)": 0.07, "rev-vdW-DF2": 0.07, "RPBE": -0.04, "ωB97M-V on a cluster": null}, "agreement": "The slab's 3 methods with dispersion agree on the sign, and span 0.04 eV.", "zero_point_term_to_add_eV": {"r²SCAN+rVV10": -0.04}}], "rate_constants": {"about": "log₁₀ of rates in s⁻¹ over one saddle at one site, by harmonic transition-state theory. Each takes its method's energies, and r²SCAN+rVV10's quantum vibrations of the atoms that the zero-point terms cover, with those under 50 cm⁻¹ raised to that. The spread is that of the methods with dispersion. It isn't the whole error, since tunnelling, other paths, anharmonic motion and the other atoms' entropy are left out. None is given where a barrier is too low for the theory, or from a molecule that the method binds by under 3kT. They haven't been checked against measurements, and aren't rates of growth or etching.", "tables": [{"of": "From the surface before the step over the saddle.", "rates": [{"celsius": 300, "log10_per_second": {"r²SCAN+rVV10": -0.6, "HSE06-D3(BJ)": -1.7, "rev-vdW-DF2": 2.4, "RPBE": 1.8, "ωB97M-V on a cluster": -6.0}, "spread_in_decades": 8.4}, {"celsius": 400, "log10_per_second": {"r²SCAN+rVV10": 1.5, "HSE06-D3(BJ)": 0.5, "rev-vdW-DF2": 4.1, "RPBE": 3.5, "ωB97M-V on a cluster": -3.1}, "spread_in_decades": 7.2}, {"celsius": 500, "log10_per_second": {"r²SCAN+rVV10": 3.0, "HSE06-D3(BJ)": 2.2, "rev-vdW-DF2": 5.3, "RPBE": 4.8, "ωB97M-V on a cluster": -1.0}, "spread_in_decades": 6.3}]}]}, "notes": ["ωB97M-V on a cluster gave no energy for the path's end and the surface after the step. A closed shell or a doublet on the cluster can't stand for the slab's spin."], "states": {"about": "All of these are r²SCAN+rVV10's, unless a key names another method. An atom's number is its place in the cell, and a bonded neighbour is any atom within about 1.3 times the sum of the covalent radii, which at a saddle can be a mere contact. Energies count from the surface before the step, with any arriving gas far away. An imaginary wavenumber is from DFT's curvature along a direction that the optimiser's model gave, so its size is a lower limit. Stiff vibrations are the harmonic ones above 1300 cm⁻¹, of the atoms around the reacting bonds alone. Bader's charges are left out where their basins were doubtful, and on a slab with covalent bonds between like atoms, where their signs can mislead. Löwdin's are on another scale, and are too positive by the electrons that their orbitals miss, as their mean shows. Atoms' moments are Hirshfeld's. A slab's gap and edges are those of the whole thin slab at its k-points, surface states and underside included, so they aren't the material's own. Those points omit Γ, so they can overstate even the slab's gap, and serve only to compare states. Where a molecule has no bound empty level, its LUMO is a state of its box. The dipole is the whole cell's, and is positive where its positive end is on top.", "in_order": [{"state": "the surface before the step", "is": "a minimum", "energy_eV": 0.0, "lengths_Å": {"H159–H160": 4.35, "Ge11–H159": 1.54, "Sn10–H160": 1.72}, "stiff_vibrations_per_cm": [1851, 2048, 2051, 2055], "bonded_neighbours_Å": {"Sn10": "H160 1.72, Ge26 2.61, Ge22 2.61, Ge9 2.67", "Ge11": "H159 1.54, Ge23 2.45, Ge27 2.45, Ge12 2.50", "H159": "Ge11 1.54", "H160": "Sn10 1.72"}, "loewdin_charges_e": {"Sn10": 0.34, "Ge11": 0.09, "H159": -0.02, "H160": -0.07, "mean of all atoms": 0.03}, "gap_eV": {"r²SCAN+rVV10": 1.78, "HSE06-D3(BJ)": 2.17}, "band_edges_from_the_vacuum_eV": {"r²SCAN+rVV10": {"highest_filled": -5.12, "lowest_empty": -3.34}, "HSE06-D3(BJ)": {"highest_filled": -5.29, "lowest_empty": -3.12}}, "dipole_e_Å": 0.19}, {"state": "the path's start", "is": "a minimum", "energy_eV": 0.0, "lengths_Å": {"H159–H160": 4.35, "Ge11–H159": 1.54, "Sn10–H160": 1.72}}, {"state": "the saddle", "is": "a saddle", "energy_eV": 1.68, "lengths_Å": {"H159–H160": 1.11, "Ge11–H159": 1.83, "Sn10–H160": 2.06}, "angles_deg": {"Ge11–H159–H160": 153, "Sn10–H160–H159": 154}, "imaginary_wavenumber_per_cm": 1201, "stiff_vibrations_per_cm": [2032, 2038], "bonded_neighbours_Å": {"Sn10": "H160 2.06, Ge26 2.60, Ge22 2.60, Ge9 2.85", "Ge11": "H159 1.83, Ge23 2.44, Ge27 2.44, Ge12 2.64", "H159": "Ge11 1.83", "H160": "Sn10 2.06"}, "loewdin_charges_e": {"Sn10": 0.26, "Ge11": 0.06, "H159": 0.0, "H160": -0.04, "mean of all atoms": 0.03}, "gap_eV": {"r²SCAN+rVV10": 0.95, "HSE06-D3(BJ)": 1.28}, "dipole_e_Å": 0.21}, {"state": "the path's end", "is": "a minimum", "energy_eV": 1.31, "lengths_Å": {"H159–H160": 0.75, "Ge11–H159": 2.87, "Sn10–H160": 3.1}, "stiff_vibrations_per_cm": [2047, 2050, 4241], "bonded_neighbours_Å": {"Sn10": "Ge26 2.64, Ge22 2.64, Ge9 2.70", "Ge11": "Ge23 2.46, Ge27 2.46, Ge12 2.51", "H159": "H160 0.75", "H160": "H159 0.75"}, "loewdin_charges_e": {"Sn10": 0.21, "Ge11": 0.02, "H159": 0.03, "H160": 0.03, "mean of all atoms": 0.03}, "moments_muB": {"cell": 0.0, "Ge11": 0.49, "Sn10": -0.49}, "gap_eV": {"r²SCAN+rVV10": 0.75, "HSE06-D3(BJ)": 1.03}, "dipole_e_Å": 0.18}, {"state": "the surface after the step", "is": "a minimum", "stiff_vibrations_per_cm": [2046, 2051], "bonded_neighbours_Å": {"Sn10": "Ge26 2.64, Ge22 2.64, Ge9 2.70", "Ge11": "Ge27 2.46, Ge23 2.46, Ge12 2.52"}, "loewdin_charges_e": {"Sn10": 0.21, "Ge11": 0.02, "mean of all atoms": 0.03}, "moments_muB": {"cell": 0.0, "Ge11": 0.54, "Sn10": -0.53}, "gap_eV": {"r²SCAN+rVV10": 0.72, "HSE06-D3(BJ)": 1.02}, "band_edges_from_the_vacuum_eV": {"r²SCAN+rVV10": {"highest_filled": -4.98, "lowest_empty": -4.26}, "HSE06-D3(BJ)": {"highest_filled": -5.12, "lowest_empty": -4.11}}, "dipole_e_Å": 0.18}, {"state": "the leaving gas", "is": "a molecule of H₂", "lengths_Å": {"H159–H160": 0.74}, "stiff_vibrations_per_cm": [4428], "bonded_neighbours_Å": {"H159": "H160 0.74", "H160": "H159 0.74"}, "loewdin_charges_e": {"H159": 0.04, "H160": 0.04, "mean of all atoms": 0.04}, "homo_lumo_gap_eV": {"r²SCAN+rVV10": 10.91, "HSE06-D3(BJ)": 11.48}}]}, "structures": {"about": "Positions in Å of the reacting groups and the atoms that hold them, with the vacuum along +z. The slab is periodic in its plane, so two bonded atoms may be printed a cell apart. The minima and saddles are r²SCAN+rVV10's.", "the path's start": "Ge9 0.61 8.00 15.39; Sn10 3.27 8.00 15.54; Ge11 8.75 8.00 15.33; Ge12 11.25 8.00 15.33; Ge22 3.91 5.93 14.08; Ge23 8.12 6.00 14.07; Ge26 3.91 10.07 14.08; Ge27 8.12 10.00 14.07; H159 8.22 8.00 16.77; H160 3.88 8.00 17.15", "the saddle": "Ge9 0.91 8.00 15.52; Sn10 3.76 8.00 15.52; Ge11 8.35 8.00 15.33; Ge12 10.99 8.00 15.46; Ge22 3.96 5.91 13.99; Ge23 8.07 5.98 13.99; Ge26 3.96 10.09 13.99; Ge27 8.06 10.02 13.99; H159 6.78 8.00 16.26; H160 5.66 8.00 16.33", "the path's end": "Ge9 0.58 8.00 15.39; Sn10 3.27 8.00 15.62; Ge11 8.76 8.00 15.35; Ge12 11.27 8.00 15.33; Ge22 3.92 5.95 14.09; Ge23 8.11 6.00 14.07; Ge26 3.92 10.05 14.09; Ge27 8.11 10.00 14.08; H159 6.57 7.93 17.20; H160 5.84 7.92 17.36"}, "run_times": ["relaxations with the learned potential PET-MAD and D3(BJ) (160 atoms): 43 s on 8 vCPUs (Intel Xeon).", "search for the step's paths with the learned potential PET-MAD and D3(BJ) (160 atoms): 614 s on 16 vCPUs (Intel Xeon).", "r²SCAN+rVV10 relaxation in our DFT code, with the learned potential PET-MAD choosing the steps, 4 runs (158 to 160 atoms): 160 to 2,215 s each on 16 vCPUs (AMD EPYC, Intel Xeon).", "r²SCAN+rVV10 single point in our DFT code, with a search for lower electronic states, 8 runs (158 to 160 atoms): 299 to 1,566 s each on 16 vCPUs (AMD EPYC, AMD EPYC 9755, Intel Xeon).", "r²SCAN+rVV10 search for saddles and their ends in our DFT code, with the learned potential PET-MAD choosing the steps (160 atoms): 7,208 s on 16 vCPUs (Intel Xeon).", "r²SCAN+rVV10 relaxation of a molecule in our DFT code, with the learned potential PET-MAD choosing the steps (2 atoms): 9 s on 8 vCPUs (AMD EPYC).", "r²SCAN+rVV10 single point of a molecule in our DFT code, with a search for lower electronic states (2 atoms): 34 s on 8 vCPUs (Intel Xeon).", "rev-vdW-DF2 single point of a molecule in our DFT code, with a search for lower electronic states (2 atoms): 21 s on 8 vCPUs (Intel Xeon).", "RPBE single point of a molecule in our DFT code, with a search for lower electronic states (2 atoms): 6 s on 8 vCPUs (AMD EPYC).", "HSE06-D3(BJ) single point of a molecule in our DFT code, with a search for lower electronic states (2 atoms): 19 s on 8 vCPUs (Intel Xeon).", "rev-vdW-DF2 single point in our DFT code, with a search for lower electronic states (160 atoms): 269 s on 16 vCPUs (Intel Xeon).", "RPBE single point in our DFT code, with a search for lower electronic states (160 atoms): 318 s on 16 vCPUs (Intel Xeon).", "HSE06-D3(BJ) single point in our DFT code, with a search for lower electronic states (160 atoms): 41 s on one H100.", "rev-vdW-DF2 single points on 3 structures in our DFT code, with a search for lower electronic states (160 atoms): 1,892 s on 16 vCPUs (Intel Xeon).", "RPBE single points on 3 structures in our DFT code, with a search for lower electronic states (160 atoms): 2,094 s on 16 vCPUs (Intel Xeon).", "HSE06-D3(BJ) single points on 3 structures in our DFT code, with a search for lower electronic states (160 atoms): 120 s on one H100.", "r²SCAN+rVV10 force constants by finite differences in our DFT code, 4 runs (158 to 160 atoms): 2,566 to 11,121 s each on 16 vCPUs (AMD EPYC, Intel Xeon).", "r²SCAN+rVV10 force constants by finite differences in our DFT code (2 atoms): 25 s on 8 vCPUs (AMD EPYC).", "single points of a molecule or a capped cluster in HSE06-D3(BJ), ωB97M-V, r²SCAN+rVV10, in a triple-zeta basis, in our DFT code, 2 runs (31 atoms): 51 to 53 s each on 16 vCPUs (AMD EPYC, Intel Xeon).", "single points of a molecule or a capped cluster in HSE06-D3(BJ), ωB97M-V, r²SCAN+rVV10, in a triple-zeta basis, in our DFT code (2 atoms): 4 s on 8 vCPUs (AMD EPYC 9755)."]}